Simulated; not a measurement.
{"step": "SiHF2* → SiF2* + H*", "face": "Mo(111)", "about": "Part of a network of reactions for the thermal atomic layer deposition of Mo on itself. The slab was cut from the crystal at rev-vdW-DF2's lattice (a = 3.149 Å), and is 9.7 Å thick, with its lowest 50% of atoms held. In rev-vdW-DF2 its surface energy is 8% above that of the lowest face that was tried, (110). In rev-vdW-DF2's tests of this slab with Cl, CO and an adatom, a finer k-mesh than the energies' moved an energy of adsorption by up to 0.03 eV (1.5%), a wider cell (where the site was the same) by 0.010 eV (0.6%), and more held layers by 0.06 eV (3.7%), where the percentages are of those energies' mean size.", "method": "Plane-wave PAW DFT in our DFT code. rev-vdW-DF2 made the structures and vibrations, from starts that learned potentials proposed, and r²SCAN+rVV10, optB88-vdW and RPBE are single points on those structures. optB88-vdW is close kin to rev-vdW-DF2, so their agreement shows little, and RPBE has no dispersion, so it binds large fragments too weakly. A star marks what is adsorbed. Each fragment is alone in its cell on a clean face, where a film that grows is crowded and rough. Energies are electronic, with no zero-point energy unless they say so. The slab is Mo84, with its lowest 42 atoms held, in a cell of 1.20 nm² by 25 Å, with a dipole correction. Its k-mesh is 2×2 shifted for structures and 3×3 shifted for energies, which are extrapolated from a Gaussian smearing of 0.2 eV. Each energy had a search for lower electronic states. rev-vdW-DF2's also tested for a magnet, and the other methods have spin only where it found one. Wavenumbers are with the slab held still, so by the reduced mass the stretch of a bond to one of its atoms is too low, by up to about half where that atom is much the lighter. Reactants and products are each at their lowest found, and apart, from runs that aren't among those timed here. Atoms count as bonded within 1.22 times the sum of their covalent radii plus 0.1 Å, and hollows of different stacking aren't told apart.", "search": "The learned potential PET-MAD began 18 scans and 40 guesses with the bonds half made, and refined the lowest, which it also tried at 24 other places. Another learned potential climbed from 32 copies of the lowest tops. DFT tried 1 of the lowest paths, and a lower one may exist. Moves between sites and conformers are taken to be faster than the step. One calculator jumped between all these structures, which is the likely cause of any warning on its trajectory's energy.", "known_errors": ["Against 15 barriers of small molecules on Ru, Rh, Ir and NiAl, derived from measurements (three are those of functionals that match molecular beams, one of them RPBE), the mean absolute error was 0.41 eV (46% of the mean size) in rev-vdW-DF2, 0.50 (55%) in r²SCAN+rVV10, 0.35 (39%) in optB88-vdW and 0.16 (18%) in RPBE. On average rev-vdW-DF2 put the 7 from the gas 0.56 eV (77%) too low, the 5 splittings on the surface 0.29 eV (31%) too low and the 3 recombinations 0.28 eV (22%) too high. In rev-vdW-DF2, 29 differences between them of over 0.2 eV (0.87 on average) were 58% off, and 86% had the right sign. So rev-vdW-DF2 missed our pass mark (0.2 eV and 25%, with differences under 50% off and 85% right in sign). RPBE met it. Trends between faces are barely tested. No measured case had a halogen, a precursor or a large ligand, or was on Mo or a silicide.", "A random 162 steps were searched again on PET-MAD alone, about three times as hard and from another seed. In rev-vdW-DF2 its top was over 0.1 eV lower (about 14% of a typical barrier) in 24, and that much higher in 11. Only 10 of the lower ones were converged saddles that lead to the products, and those were at most 0.5 eV lower.", "As a test of the program alone, VASP made r²SCAN+rVV10 single points on the same structures for 1099 steps of smaller fragments without spin. Its barriers differed from our DFT code's by a mean 0.004 eV (0.6% of their mean size), and by at most 0.03."], "outcome": "The top is a saddle that was converged on DFT's forces, with a negative curvature along its mode. DFT relaxations from its two sides gave the structures before and after it. Those could stop at 0.05 eV/Å, so either may be a shelf and no true minimum.", "top_above_the_reactants_eV": {"rev-vdW-DF2": 0.28, "r²SCAN+rVV10": 0.29, "optB88-vdW": 0.31, "RPBE": 0.29, "range": "0.03 eV, 10% of their mean size (0.03 eV without RPBE)"}, "reaction_energy_eV": {"rev-vdW-DF2": -0.12, "r²SCAN+rVV10": -0.1, "optB88-vdW": -0.12, "RPBE": -0.12, "range": "0.02 eV, 17% of their mean size (0.02 eV without RPBE)", "signs": "agree"}, "rates": {"about": "By transition-state theory, at kT/h over the highest in free energy of the top and the two sides, with no tunnelling, diffusion or count of equivalent paths. Where two fragments meet, a constant is per site, and is to be multiplied by both coverages. The adsorbate's atoms vibrate harmonically on a rigid slab, with imaginary modes and those under 50 cm⁻¹ raised to that, which understates the entropy of what is loosely bound.", "°C": [200, 300, 400], "forward": {"rev-vdW-DF2_zero_point_change_to_the_top_eV": -0.06, "rev-vdW-DF2_prefactor_over_the_top_at_300_°C_per_s": "1.0e+13", "log10_rate_constant_per_s": {"rev-vdW-DF2": [10.6, 11.1, 11.4], "r²SCAN+rVV10": [10.5, 11.0, 11.3], "optB88-vdW": [10.3, 10.8, 11.2], "RPBE": [10.5, 11.0, 11.4], "range": [0.3, 0.3, 0.2], "range_without_RPBE": [0.3, 0.3, 0.2]}}, "backward": {"rev-vdW-DF2_zero_point_change_to_the_top_eV": -0.01, "rev-vdW-DF2_prefactor_over_the_top_at_300_°C_per_s": "5.1e+12", "log10_rate_constant_per_s": {"rev-vdW-DF2": [8.5, 9.3, 9.8], "r²SCAN+rVV10": [8.5, 9.3, 9.8], "optB88-vdW": [8.2, 9.0, 9.6], "RPBE": [8.4, 9.2, 9.7], "range": [0.3, 0.3, 0.2], "range_without_RPBE": [0.3, 0.3, 0.2]}}}, "in_rev-vdW-DF2": {"apart": {"SiHF2*": "F to 1 Mo (×2); Si to 6 Mo; H to 1 Mo", "SiF2*": "F to 1 Mo (×2); Si to 6 Mo", "H*": "H to 2 Mo"}, "along_the_path": {"before": {"eV_against_the_top_on_the_structures_mesh": -0.27, "parting_Si2–H3_Å": 1.63, "bonded": "F to 1 Mo (×2); Si to 6 Mo; H to 1 Mo"}, "top": {"eV_against_the_top_on_the_structures_mesh": 0.0, "parting_Si2–H3_Å": 1.82, "bonded": "F to 1 Mo (×2); Si to 6 Mo; H to 1 Mo"}, "after": {"eV_against_the_top_on_the_structures_mesh": -0.36, "parting_Si2–H3_Å": 3.51, "bonded": "F to 1 Mo (×2); Si to 6 Mo; H to 2 Mo"}}, "at_the_top": {"bonds_to_the_slab_Å": {"F1–Mo(s)": [2.39], "Si2–Mo(s)": [2.49, 2.56, 2.85, 2.89, 2.99, 3.05], "H3–Mo(s)": [1.86], "F4–Mo(s)": [2.29]}, "own_bonds_Å": {"F1–Si2": 1.71, "Si2–H3": 1.82, "Si2–F4": 1.74}, "bader_charge_e": -0.93, "bader_charges_e": {"F1": -0.86, "Si2": 1.25, "H3": -0.46, "F4": -0.85}, "work_function_eV": {"clean": 4.27, "with_it": 4.5}, "d_band_centre_of_the_bonded_atoms_when_clean_eV": -0.16, "largest_move_of_a_slab_atom_Å": 0.09, "wavenumbers_cm-1": "531i 106 127 167 171 218 256 365 554 613 849 1459", "structure_Å": "F1 0.00 0.00 2.01; Si2 -1.34 0.19 0.96; H3 -2.82 1.20 1.29; F4 -2.24 -0.93 1.93; Mo(s) 1.28 -0.48 0.05; Mo(s) -1.31 0.00 -1.52; Mo(s) -3.88 0.51 -0.69; Mo(s) 0.39 1.98 -0.69; Mo(s) -2.16 2.44 0.06; Mo(s) -3.03 -1.98 0.06"}}, "run_times": ["a search for a fragment's poses with the learned potential PET-MAD (88 atoms): 632 s on 16 vCPUs (Intel Xeon).", "a search for a step's saddles with the learned potential PET-MAD (88 atoms): 819 s on 16 vCPUs (AMD EPYC).", "rev-vdW-DF2 search for a saddle and its ends in our DFT code, with the learned potential PET-MAD choosing the steps (88 atoms): 1,492 s on 16 vCPUs (Intel Xeon).", "rev-vdW-DF2 relaxation of a slab in our DFT code (84 atoms): 71 s on 16 vCPUs (Intel Xeon).", "rev-vdW-DF2 single point on a slab in our DFT code, with a search for lower electronic states, 3 runs (84 to 88 atoms): 55 to 929 s each on 16 vCPUs (AMD EPYC, Intel Xeon).", "r²SCAN+rVV10 single point on a slab in our DFT code, with a search for lower electronic states, 2 runs (84 to 88 atoms): 183 to 246 s each on 16 vCPUs (AMD EPYC).", "optB88-vdW single point on a slab in our DFT code, with a search for lower electronic states, 2 runs (84 to 88 atoms): 81 to 113 s each on 16 vCPUs (Intel Xeon).", "RPBE single point on a slab in our DFT code, with a search for lower electronic states, 2 runs (84 to 88 atoms): 53 to 168 s each on 16 vCPUs (AMD EPYC, Intel Xeon).", "searches for saddles and their ends with a learned potential, and not DFT (88 atoms): 30 s on one shared H100.", "rev-vdW-DF2 force constants of an adsorbate by finite differences in our DFT code (88 atoms): 487 s on 16 vCPUs (AMD EPYC)."]}